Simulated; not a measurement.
{"formula": "Cs2MgVCl6", "space_group": "P-3m1", "property": "band gap", "method": {"name": "HSE06, without phonons or spin–orbit coupling", "program": "dft", "known_error": "In our tests on 44 magnetic insulators of 3d metals, HSE06 missed the measured gap, mostly an edge of absorption, by 0.7 eV on average, and was usually too wide."}, "notes": ["Whether the gap is direct is judged in the zone of the magnetic cell, which is twice as large as the crystal's primitive cell and folds its bands.", "Excitations within a partly filled d shell can absorb light far below this gap.", "The remaining notes are on the crystal's structure and ground state.", "r²SCAN+U+rVV10 can choose the wrong magnetic order, or give one to a crystal that really has none."], "values": {"band_gap_eV": 4.58, "gap_type": "direct", "least_direct_gap_eV": 4.58, "sizes_of_the_largest_moments_within_atomic_spheres_μB": {"V": 2.48}}, "structure": {"cell": {"a": 7.178, "c": 6.103}, "sites": [["Cs", "2d", "1/3", "2/3", 0.2553], ["Mg", "1a", 0, 0, 0], ["V", "1b", 0, 0, 0.5], ["Cl", "6i", 0.1586, 0.8414, 0.7498]], "relaxed_in": "r²SCAN+U+rVV10 (U = 1 eV on V)", "starting_structure": "a calculated one, made by putting other elements into a structure from the Materials Project or the Crystallography Open Database and relaxing it with the learned potential PET-OMat"}, "ground_state": {"method": "r²SCAN+U+rVV10", "program": "dft", "energy_above_hull_meV_per_atom": 6, "band_gap_eV": 3.48, "magnetic_order": "antiferromagnetic"}, "run_times": {"this_property": ["HSE06 single point with band energies (20 atoms, 16 k-points, bands at 3 k-points, spin-polarised): 36 s on 16 vCPUs (AMD EPYC)."]}}